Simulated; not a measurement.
{"formula": "CrFe4Pd", "space_group": "F-43m", "property": "orbital make-up of the electronic states", "method": {"name": "r²SCAN, with Löwdin's projections of the states", "program": "our DFT code", "known_error": "In our tests on 61 crystals, our DFT code and VASP agreed within 0.05 eV on a centre and 1 point on a share nine times in ten, but another choice of orbitals often changes a share by 10 to 60% of itself, and typically moves a centre by 0.1 eV, or by 0.3 for an early metal's d and 0.7 for a metal's p."}, "notes": ["Our DFT code projects the states on free atoms' orbitals, made orthogonal by Löwdin's method, and our own script averages over energy, so counts and shares are approximate.", "A shell's centre is the mean energy of the middle 80% of its filled states, over all its element's atoms, and its marks are the means around their 10% and 90% points. Its count includes its share of the bonds, so a formally empty shell has one too.", "Energies are from the Fermi level, and states are counted down to −12 eV, or −17 for Cr 3d. A shell may have gaps between its marks, so its centre is a mean and needn't be a level. Weight in a distant band can pull a mark far out, and the centre too.", "Densities of states are of both spins, and are converged to about 5%, except beside narrow peaks and in dips. Those at the Fermi level are averaged over about 0.1 eV, so beside a steep edge they take in its tail.", "The rest of the states lies in shells that aren't named, such as most elements' outer s, or in no orbital, as between the atoms. Most metals' empty p shells aren't projected on, so their neighbours' counts and shares take in part of that weight.", "The remaining notes are on the crystal's structure and ground state.", "r²SCAN puts the magnetic metals Cr, Fe and Co too low in energy beside many of their compounds, so one that has been made can seem unstable, most of all where that element is among its competing phases.", "r²SCAN can give a metal moments that are too large, or that the real one lacks, and can choose the wrong order."], "structure": {"cell": {"a": 6.781}, "sites": [["Cr", "4a", 0, 0, 0], ["Fe", "16e", 0.6251, 0.6251, 0.6251], ["Pd", "4c", 0.25, 0.25, 0.25]], "relaxed_in": "r²SCAN", "starting_structure": "a calculated one from the Alexandria database"}, "values": {"filled_shells": {"Cr 3d": {"electrons_per_atom": 4.9, "centre_eV": -2.4, "lower_mark_eV": -4.3, "upper_mark_eV": -0.8}, "Fe 3d": {"electrons_per_atom": 6.7, "centre_eV": -2.7, "lower_mark_eV": -4.8, "upper_mark_eV": -0.9}, "Pd 4d": {"electrons_per_atom": 9.3, "centre_eV": -3.4, "lower_mark_eV": -4.9, "upper_mark_eV": -1.6}}, "states_at_the_fermi_level_per_eV_per_atom": 0.53, "mean_states_per_eV_per_atom_in_ranges_from_the_fermi_level": {"−1.5 to 0 eV": 1.04, "−0.3 to 0 eV": 0.53, "0 to 0.3 eV": 0.51, "0 to 1.5 eV": 0.71}, "shares_at_the_fermi_level_percent": {"Fe 3d": 64, "Cr 3d": 13, "Pd 4d": 7, "the rest": 16}, "states_at_the_fermi_level_per_eV_per_atom_of_its_element": {"Cr 3d": 0.4, "Fe 3d": 0.52, "Pd 4d": 0.22}}, "ground_state": {"method": "r²SCAN", "program": "our DFT code", "energy_above_hull_meV_per_atom": 87, "magnetic_order": "ferrimagnetic"}, "notes_on_the_results": {"notes": ["Within 1.5 eV of the Fermi level the density of states, per eV and atom and averaged over about 0.1 eV, is highest (1.61) at −1.00 eV. It stays above half of that from −2.98 to −0.68 eV, which reaches beyond those 1.5 eV. Within 1.5 eV of the Fermi level it is lowest (0.45) at +0.25 eV."]}, "run_times": {"this_property": ["Our DFT code, r²SCAN single point with density of states (6 atoms, 9×9×9 k-mesh, 17×17×17 k-mesh for the density of states, spin-polarised): 74 s on 4 vCPUs (AMD EPYC)."]}}